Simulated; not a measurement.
{"reaction": "CoCp(cod) + H2 → CoH(cod) + CpH", "what": "Exchange of Cp in (1,5-cyclooctadiene)(cyclopentadienyl)cobalt with H2, in the gas", "ligands": {"Cp": "cyclopentadienyl", "cod": "1,5-cyclooctadiene"}, "about": "Each species is calculated as one uncharged molecule in vacuum, in its lowest form found, whatever its form in a real solid, liquid or vapour. Molecules are chosen to fill series, and some have never been made.", "series": ["Exchange of Cp in MCp(cod) with H2, in the gas", "Exchange of X in Co(cod)X with H2, in the gas"], "method": {"program": "The DFT code, in Gaussian basis sets, with all electrons and scalar relativity (X2C).", "structures": "Shapes, conformers and spins were searched with the learned potential OrbMol-v2. The lowest few of each spin were then relaxed in PBE0-D3(BJ), which also gave the harmonic vibrations. That used x2c-TZVPPall on C and H, and the energies' basis on other atoms.", "energies": "Single points on those structures, each with a search for lower electronic states, in x2c-TZVPPall (quadruple zeta from K on) with added diffuse functions, and with no counterpoise correction. Open shells are unrestricted, and so is a singlet where that lowers it. Each species has the spin that is lowest in ωB97M-V, which is the main method. ωB97M(2) is a double hybrid. Its second-order term can fail badly for a partly filled d shell, above all in the first row.", "CCSD(T)": "On restricted Hartree–Fock orbitals, in x2c-TZVPPall, plus MP2's change on going to x2c-QZVPPall with added diffuse functions. Hf to Hg instead have cc-pwCVTZ-PP and cc-pwCVQZ-PP, with core potentials. The valence is correlated, with any shells just under it, and the rest is frozen. It isn't extrapolated to a complete basis.", "thermal_terms": "An ideal gas at 1 bar, of rigid rotors with PBE0-D3(BJ)'s unscaled harmonic vibrations. The entropy of modes under about 100 cm⁻¹ is damped by Grimme's formula. Only one conformer counts, so entropies and free energies of floppy molecules are rough. All the methods share these terms, and the spin–orbit shift.", "charges_and_bond_orders": "Intrinsic charges and spin populations come from the DFT code's own form of intrinsic atomic orbitals, and bond orders are Wiberg–Mayer indices in similar orbitals.", "spin_orbit_coupling": "Only degenerate radicals' first-order lowering is counted, from their PBE0 orbitals, or for a free atom from the DFT code's built-in PBE atom."}, "check_against_measurements": "This reaction counts as unchecked, as the check had too few cases like it. On 30 measured exchange enthalpies (nearly all the mean, per ligand, of replacing all of a centre's halides, methyls or hydrides with HF or water), ωB97M-V is off by a mean of 5 kJ/mol (11%), and passes the marks that were set beforehand.", "check_of_the_search": "Of 139 random reactions that were searched again, with 2.5 times the effort and other random starts, 0 of 263 species and 2 of 32 saddles came out over 4 kJ/mol lower. The largest fall in a barrier was 41 kJ/mol (13%). The reaction enthalpies moved by a mean of 0.1 kJ/mol (0.04%). That leaves out 1 whose repeat hadn't ended.", "doubts": ["Some of these results are doubtful; see the notes after them."], "products_less_reactants": {"enthalpy_at_298_K_kJ_per_mol": {"ωB97M-V": 194.2, "PBE0-D3(BJ)": 192.2, "r²SCAN-D4": 247.6, "ωB97M(2)": 402.6, "CCSD(T)": 282.9}, "agreement": "The 5 values agree on its sign. They span 210 kJ/mol, or 108% of ωB97M-V's.", "its_parts_kJ_per_mol": {"ωB97M-V electronic energy": 192.4, "spin–orbit shift": 0.0, "PBE0-D3(BJ) zero-point energy": 3.6, "heating to 298 K": -1.8}, "PBE0-D3(BJ)_entropy_at_298_K_J_per_mol_K": 100, "ωB97M-V_Gibbs_energy_at_1_bar_kJ_per_mol": {"298 K": 164, "500 K": 144, "700 K": 125}, "D3(BJ)_dispersion's_part_of_PBE0's_value_kJ_per_mol": 19.4}, "barrier": {"path": "One step, in the reactant's spin, in which one molecule of the co-reactant binds to the centre, and passes a hydrogen to the leaving ligand's donor atom. No other mechanism was searched, and one may be faster. Oxidative addition followed by reductive elimination, a common path on a centre with d electrons to spare, wasn't searched. No saddle in the product's spin was searched, nor the crossing to it, so the real rate may be higher or lower by powers of ten.", "search": "It's the lowest found in 24 tries with the learned potential OrbMol-v2, refined in PBE0-D3(BJ). It was followed downhill to both sides in PBE0-D3(BJ) too.", "check_against_measurements": "This kind of step is unchecked, as the check had no such case. A check on 9 measured activation energies (of β-hydride elimination from alkyls of B, Al and Ga, and of the decay of SiH4, Si2H6 and GeH4) missed its marks, as only 5 gave a saddle in PBE0. With ωB97M-V added for such saddles, 9 of the same cases give one, and ωB97M-V is off by a mean of 10 kJ/mol (6.3%), and most on Si2H6, whose saddle lies under its products. Its changes between like molecules are 83% off, and too few are clear for a verdict.", "notes": ["The saddle is a singlet, and leads to products of that spin or to their complex. Reaching the triplet product needs a change of spin, and a saddle in that spin may lie lower."], "from_the_separate_reactants_to_the_saddle_without_tunnelling": {"enthalpy_at_298_K_kJ_per_mol": {"ωB97M-V": 232.9, "PBE0-D3(BJ)": 204.2, "r²SCAN-D4": 215.1, "ωB97M(2)": 323.8}, "agreement": "The 4 values agree on its sign. They span 120 kJ/mol, or 51% of ωB97M-V's.", "no_value": {"CCSD(T)": "A species has opposed spins, which this run wasn't set up to hold."}, "its_parts_kJ_per_mol": {"ωB97M-V electronic energy": 236.6, "spin–orbit shift": 0.0, "PBE0-D3(BJ) zero-point energy": 0.6, "heating to 298 K": -4.3}, "PBE0-D3(BJ)_entropy_at_298_K_J_per_mol_K": -104, "ωB97M-V_Gibbs_energy_at_1_bar_kJ_per_mol": {"298 K": 264, "500 K": 287, "700 K": 310}, "D3(BJ)_dispersion's_part_of_PBE0's_value_kJ_per_mol": -4.4}, "saddle_in_PBE0-D3(BJ)": {"imaginary_wavenumber_cm⁻¹": 908, "breaking": [{"bond": "H–H", "length_Å": 1.323, "order": 0.25}, {"bond": "Co–C", "length_Å": 2.15, "order": 0.21}], "forming": [{"bond": "C–H", "length_Å": 1.399, "order": 0.47}, {"bond": "Co–H", "length_Å": 1.525, "order": 0.41}], "moving_hydrogen's_intrinsic_charge_e": 0.09, "centre's_intrinsic_charge_e": 0.82, "atoms_Å": "Co 0.000 0.000 0.000; C 0.562 -1.773 1.077; C -0.571 -2.572 1.585; C -1.302 -3.013 0.514; C -0.636 -2.659 -0.685; C 0.542 -1.942 -0.378; H 1.502 -1.732 1.619; H -0.842 -2.648 2.628; H -2.247 -3.536 0.570; H -0.961 -2.921 -1.682; H 1.419 -1.912 -1.007; C 0.736 0.731 -2.722; C 1.962 1.245 -1.963; C 2.010 0.776 -0.530; C 1.528 1.488 0.529; C 0.817 2.811 0.448; C -0.242 2.883 -0.660; C -0.934 1.563 -0.929; C -0.499 0.630 -1.868; H 0.546 1.360 -3.603; H 0.952 -0.268 -3.109; H 2.868 0.912 -2.476; H 1.994 2.335 -1.985; H 2.673 -0.055 -0.312; H 1.847 1.190 1.522; H 1.544 3.624 0.328; H 0.328 2.977 1.410; H -0.993 3.624 -0.377; H 0.201 3.251 -1.587; H -1.983 1.523 -0.660; H -1.246 -0.070 -2.234; H -0.673 0.566 1.246; H 0.004 -0.549 1.462"}}, "rates": {"method": "Transition-state theory for this one path, with no tunnelling or recrossing, for a free precursor molecule in 100 Pa of the co-reactant. It's capped where the step or its reverse would outrun the collisions of hard spheres 5 Å across. Oxidative addition followed by reductive elimination, a common path on a centre with d electrons to spare, wasn't searched. No saddle in the product's spin was searched, nor the crossing to it, so the real rate may be higher or lower by powers of ten. It's the forward rate alone, in the high-pressure limit, so a small molecule at a reactor's pressure can be far slower, and a surface far faster. The rates aren't checked against measurements, and an error of 10 kJ/mol changes one 8-fold at 300 °C. The methods share their entropies, whose error can be tenfold too, and isn't in the spread.", "200 °C": {"log10_of_the_rate_per_s": {"ωB97M-V": -21.3, "PBE0-D3(BJ)": -18.1, "r²SCAN-D4": -19.4, "ωB97M(2)": -32.4}, "spread_across_methods_in_powers_of_ten": 14.3, "in_ωB97M-V": {"set_by": "the saddle", "ΔH_kJ_per_mol": 232, "log10_of_the_prefactor_of_exp(−ΔH/RT)_per_s": 4.3}}, "300 °C": {"log10_of_the_rate_per_s": {"ωB97M-V": -16.8, "PBE0-D3(BJ)": -14.2, "r²SCAN-D4": -15.2, "ωB97M(2)": -25.1}, "spread_across_methods_in_powers_of_ten": 10.9, "in_ωB97M-V": {"set_by": "the saddle", "ΔH_kJ_per_mol": 231, "log10_of_the_prefactor_of_exp(−ΔH/RT)_per_s": 4.3}}, "400 °C": {"log10_of_the_rate_per_s": {"ωB97M-V": -13.7, "PBE0-D3(BJ)": -11.4, "r²SCAN-D4": -12.3, "ωB97M(2)": -20.7}, "spread_across_methods_in_powers_of_ten": 9.3, "in_ωB97M-V": {"set_by": "the saddle", "ΔH_kJ_per_mol": 231, "log10_of_the_prefactor_of_exp(−ΔH/RT)_per_s": 4.3}}}, "species": [{"species": "CoCp(cod)", "name": "(1,5-cyclooctadiene)(cyclopentadienyl)cobalt", "formula": "C13H17Co", "spin": "singlet", "spins_tried": ["singlet", "triplet"], "starts_relaxed": {"by the learned potential": 98, "by DFT, until clearly higher": 3}, "in_PBE0-D3(BJ)": {"bonds_to_the_centre": [{"ligand": "Cp", "count": 1, "binds": "by 5 of its 5 possible donor atoms", "distances_Å": {"Co–C": [2.056, 2.069, 2.088, 2.093, 2.1]}, "sum_of_those_bonds'_orders": 1.14, "ligand's_intrinsic_charge_e": -0.43}, {"ligand": "cod", "count": 1, "binds": "by 4 of its 4 possible donor atoms", "distances_Å": {"Co–C": [1.994, 1.996, 2.004, 2.004]}, "sum_of_those_bonds'_orders": 1.91, "ligand's_intrinsic_charge_e": -0.41}], "angles_degrees": {"Cp–Co–cod": [179]}, "centre's_charge_e": {"intrinsic": 0.84, "Bader": 0.64}, "dipole_moment_D": 0.09, "highest_filled_level_eV": -5.48, "orbital_gap_eV": 5.13, "zero_point_energy_kJ_per_mol": 704.6, "entropy_at_298_K_J_per_mol_K": 450, "strongest_harmonic_infrared_bands_[cm⁻¹,km/mol]": [[826, 56], [3005, 136], [3061, 104], [3096, 60], [3158, 65]], "atoms_Å": "Co 0.000 0.000 0.000; C 0.518 -1.325 1.502; C -0.867 -1.044 1.587; C -1.440 -1.424 0.351; C -0.424 -1.995 -0.471; C 0.786 -1.932 0.242; H 1.252 -1.120 2.265; H -1.380 -0.594 2.421; H -2.475 -1.300 0.070; H -0.557 -2.374 -1.471; H 1.753 -2.252 -0.113; C 0.379 1.255 -2.603; C 1.592 1.724 -1.803; C 1.677 0.985 -0.485; C 1.136 1.479 0.713; C 0.367 2.766 0.850; C -0.737 2.862 -0.200; C -1.217 1.480 -0.586; C -0.719 0.773 -1.692; H 0.016 2.039 -3.281; H 0.673 0.416 -3.238; H 2.506 1.557 -2.377; H 1.547 2.800 -1.620; H 2.510 0.296 -0.392; H 1.609 1.147 1.632; H 1.039 3.634 0.809; H -0.085 2.778 1.844; H -1.574 3.447 0.186; H -0.386 3.391 -1.089; H -2.223 1.232 -0.262; H -1.388 0.046 -2.144"}}, {"species": "H2", "name": "hydrogen", "formula": "H2", "smiles": "[H][H]", "spin": "singlet"}, {"species": "CoH(cod)", "name": "(1,5-cyclooctadiene)hydridocobalt", "formula": "C8H13Co", "spin": "triplet", "⟨S²⟩_in_ωB97M-V": 2.051, "spins_tried": ["singlet", "triplet"], "electronic_energies_of_other_low_spins_over_this_one_kJ_per_mol": {"broken-symmetry singlet (a mixture of spins, with ⟨S²⟩ = 0.72 in ωB97M-V)": {"ωB97M-V": 51.2, "PBE0-D3(BJ)": 50.2, "r²SCAN-D4": 33.2, "ωB97M(2)": -8.4}}, "starts_relaxed": {"by the learned potential": 82, "by DFT, until clearly higher": 3}, "in_PBE0-D3(BJ)": {"bonds_to_the_centre": [{"ligand": "H", "count": 1, "distances_Å": {"Co–H": 1.599}, "bond_order": 0.67, "relaxed_force_constant_N_per_m": 161, "ligand's_intrinsic_charge_e": -0.51}, {"ligand": "cod", "count": 1, "binds": "by 4 of its 4 possible donor atoms", "distances_Å": {"Co–C": [2.066, 2.103, 2.269, 2.3]}, "sum_of_those_bonds'_orders": 1.08, "ligand's_intrinsic_charge_e": -0.22}], "angles_degrees": {"H–Co–cod": [150]}, "centre's_charge_e": {"intrinsic": 0.73, "Bader": 0.63}, "centre's_intrinsic_spin_population": 2.15, "dipole_moment_D": 4.37, "highest_filled_level_eV": -5.47, "orbital_gap_eV": 4.13, "zero_point_energy_kJ_per_mol": 490.8, "entropy_at_298_K_J_per_mol_K": 407, "strongest_harmonic_infrared_bands_[cm⁻¹,km/mol]": [[357, 47], [443, 89], [1680, 342], [3025, 61], [3073, 70]], "atoms_Å": "Co 0.000 0.000 0.000; H -1.085 -1.166 0.135; C 2.878 0.304 -0.160; C 2.734 0.400 1.370; C 1.366 0.009 1.851; C 0.332 0.852 2.076; C 0.323 2.334 1.839; C 1.052 2.773 0.556; C 0.852 1.826 -0.601; C 1.675 0.768 -0.933; H 3.771 0.859 -0.475; H 3.068 -0.738 -0.433; H 2.977 1.404 1.713; H 3.472 -0.263 1.827; H 1.224 -1.033 2.122; H -0.556 0.436 2.542; H -0.720 2.654 1.778; H 0.745 2.863 2.702; H 2.117 2.902 0.749; H 0.681 3.760 0.272; H 0.161 2.162 -1.372; H 1.603 0.380 -1.948"}}, {"species": "CpH", "name": "cyclopentadiene", "formula": "C5H6", "smiles": "C1=CCC=C1", "spin": "singlet"}], "notes_on_the_results": {"doubts": ["ωB97M-V's reaction energy is 89 kJ/mol below CCSD(T)'s 281 (both electronic), so the main value is unsure.", "The reaction energy by ωB97M(2) lies 155 kJ/mol outside the range of ωB97M-V, PBE0-D3(BJ) and r²SCAN-D4. Either side may be wrong, as where one determinant describes a species badly.", "The barrier by ωB97M(2) lies 91 kJ/mol outside the range of ωB97M-V, PBE0-D3(BJ) and r²SCAN-D4. Either side may be wrong, as where one determinant describes a species badly.", "The methods disagree on the spin of CoH(cod): the broken-symmetry singlet (a mixture of spins, with ⟨S²⟩ = 0.72 in ωB97M-V) is lower in ωB97M(2). Every value is for the triplet.", "In ωB97M-V, the saddle is a mixture of spins (⟨S²⟩ is 1.00, against 0.00 for a pure singlet), and its energy isn't corrected for that.", "CCSD(T) is unsure for the saddle, whose T1 diagnostic is 0.096.", "The DFT code warned of the saddle in CCSD(T) (failed full ci check), so that method's value is less sure."]}, "run_times": ["search over shapes, conformers and spins, with the learned potential OrbMol-v2, 4 runs (2 to 31 atoms): 10 to 586 s each on 4 vCPUs (AMD EPYC, Intel Xeon).", "PBE0-D3(BJ) relaxations and vibrations, in the DFT code (31 atoms): 582 s on 16 vCPUs (AMD EPYC).", "single points in four functionals, with PBE0's charges and bond orders, in the DFT code, 2 runs (31 to 33 atoms): 484 to 618 s each on 16 vCPUs (AMD EPYC).", "PBE0-D3(BJ) relaxations and vibrations, in the DFT code, 2 runs (2 to 11 atoms): 3 to 23 s each on 4 vCPUs (AMD EPYC).", "single points in four functionals, with PBE0's charges and bond orders, in the DFT code, 2 runs (2 to 11 atoms): 10 to 40 s each on 4 vCPUs (AMD EPYC).", "PBE0-D3(BJ) relaxations and vibrations, in the DFT code (22 atoms): 735 s on 8 vCPUs (AMD EPYC).", "single points in four functionals, with PBE0's charges and bond orders, in the DFT code, 2 runs (22 atoms): 468 to 715 s each on 8 vCPUs (AMD EPYC).", "CCSD(T) in a triple-zeta basis, and MP2 in a quadruple-zeta one, in the DFT code, 3 runs (22 to 33 atoms): 119 to 259 s each on one H200.", "CCSD(T) in a triple-zeta basis, and MP2 in a quadruple-zeta one, in the DFT code (2 atoms): 3 s on 4 vCPUs (AMD EPYC).", "CCSD(T) in a triple-zeta basis, and MP2 in a quadruple-zeta one, in the DFT code (11 atoms): 24 s on 8 vCPUs (AMD EPYC).", "search for the saddle point, with the learned potential OrbMol-v2 (33 atoms): 893 s on 4 vCPUs (AMD EPYC).", "PBE0-D3(BJ) saddle search and vibrations, in the DFT code (33 atoms): 1,609 s on 16 vCPUs (AMD EPYC)."]}